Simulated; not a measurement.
{"formula": "CrSiSe3", "space_group": "R-3", "property": "band gap and magnetic moments under pressure", "method": {"name": "r²SCAN+rVV10, from cells of slightly less and more volume with the shape and atoms relaxed, at 0 K", "program": "dft", "known_error": "In our tests of r²SCAN on nine mostly stiff crystals without moments, the gap's dE/d ln V was on average 1.0 eV from the measured one and its dE/dP 7 meV per GPa, though a soft crystal's error per GPa can be many times that, and those tests say nothing of a magnet's slopes."}, "notes": ["Its molecules, chains or layers are only weakly bound to one another, so the modulus, and any slope per GPa, is rough.", "The remaining notes are on the crystal's structure and ground state.", "Without a U, the gap in r²SCAN+rVV10 of a compound with moments on an open d shell can be several times too narrow.", "r²SCAN+rVV10 can choose the wrong magnetic order, or give one to a crystal that really has none."], "caution": "Some of these results are doubtful; see the notes after them.", "structure": {"cell": {"a": 6.215, "c": 19.743}, "sites": [["Cr", "6c", 0, 0, 0.1663], ["Si", "6c", 0, 0, 0.4434], ["Se", "18f", 0.0014, 0.3588, 0.4171]], "relaxed_in": "r²SCAN+rVV10", "starting_structure": "a calculated one, made by putting other elements into a structure from the Materials Project or the Crystallography Open Database and relaxing it with the learned potential PET-OMat"}, "values": {"gap_slope_with_pressure_meV_per_GPa": 0.3, "gap_slope_with_log_volume_eV": -0.01, "least_direct_gap_slope_with_log_volume_eV": 0.22, "log_moment_slope_with_log_volume": 0.18, "hydrostatic_bulk_modulus_GPa": 28.9}, "ground_state": {"method": "r²SCAN+rVV10", "program": "dft", "energy_above_hull_meV_per_atom": 0, "band_gap_eV": 1.55, "magnetic_order": "antiferromagnetic"}, "notes_on_the_results": {"notes": ["With 2% less and more volume (steps of 0.02 in ln V), and the shape and atoms relaxed, in the same magnetic order, the pressure changes by +0.64 and −0.51 GPa, which is a bulk modulus of 28.9 GPa. Each 1% of volume changes a by 0.11% and c by 0.77%.", "The r²SCAN+rVV10 gap changes by +2 meV when squeezed and by +2 meV when stretched, so dE/d ln V is −0.01 eV and dE/dP is 0.3 meV per GPa. The two sides differ, so that slope is rough.", "The least direct gap changes by −5 meV when squeezed and by +4 meV when stretched, so its dE/d ln V is 0.22 eV and its dE/dP is −7.5 meV per GPa.", "The integral of the spin density's size, which is 0.72 μB per atom, changes by −0.38% when squeezed and by +0.33% when stretched, so d ln m/d ln V is 0.18.", "A slope of under 1 eV in the volume is within the method's error, so even its sign is unsure."]}, "run_times": {"this_property": ["r²SCAN+rVV10 relaxation in a fixed cell, 5 runs (10 atoms, 196 k-points, spin-polarised): from 14 s (1 step) to 48 s (5 steps) on 16 vCPUs (AMD EPYC), summing to 2.5 min.", "r²SCAN+rVV10 single point with band energies, 3 runs (10 atoms, 196 k-points, bands at 40 k-points, spin-polarised): 17 to 23 s each on 16 vCPUs, summing to 62 s.", "Together these used 56 vCPU-minutes."]}}